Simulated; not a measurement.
{"formula": "Tl2PdI2Br4", "space_group": "C2/m", "property": "Bader charges", "method": {"name": "r²SCAN+rVV10, with Bader's analysis of the density", "program": "our DFT code", "known_error": "In our tests on over 100 crystals, our DFT code's and VASP's mean charges of an element differed by 0.01 e in the median, and by about 0.3 e at most, in perchlorates, where our DFT code's match a calculation with all the electrons."}, "notes": ["A Bader charge is not an oxidation state: in a salt it's usually smaller, and in an alloy it also counts how the atoms share the space.", "Our own script averages the atoms' charges, and gives any maximum of the density on a bond between two like atoms of a non-metal or metalloid to those atoms.", "The values leave out spin–orbit coupling.", "The remaining notes are on the crystal's structure and ground state.", "With spin–orbit coupling a gap in r²SCAN+rVV10 is usually too narrow, so it needn't be nearer the real one than the gap without."], "caution": "The crystal's structure or ground state is in some doubt; see the notes after the results.", "values": {"mean_charges_e": {"Tl": 0.7, "Pd": 0.55, "I": -0.18, "Br": -0.4}, "mean_basin_volumes_Å3": {"Tl": 31.4, "Pd": 14.9, "I": 38.5, "Br": 31.2}}, "structure": {"cell": {"a": 11.814, "b": 7.35, "c": 8.264, "beta": 128.81}, "sites": [["Tl", "4i", 0.2508, 0, 0.7344], ["Pd", "2a", 0, 0, 0], ["I", "4i", 0.2843, 0, 0.3332], ["Br", "8j", 0.0422, 0.2393, 0.8297]], "relaxed_in": "r²SCAN+rVV10", "starting_structure": "a calculated one from the Alexandria database"}, "ground_state": {"method": "r²SCAN+rVV10", "program": "our DFT code", "energy_above_hull_meV_per_atom": 9, "magnetic_order": "none"}, "notes_on_the_results": {"notes": ["The remaining notes are on the crystal's structure and ground state.", "In r²SCAN+rVV10, a gap as narrow as this crystal's is often half the real one, or less."]}, "run_times": {"this_property": ["Our DFT code, r²SCAN+rVV10 single point with Bader charges (9 atoms, 144 k-points): 76 s on 4 vCPUs (Intel Xeon)."]}}